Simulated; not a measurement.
{"formula": "Ca3MgO4", "space_group": "Cmmm", "property": "point defect", "of": {"defect": "Ca on Mg's site"}, "method": {"name": "r²SCAN supercell at one k-point, searched from several starting structures in PBEsol, corrected for its size, and set against HSE06's band edges", "program": "VASP 6.6.1, with our DFT code for the band edges and the permittivity, and pydefect 0.10.1 for the correction"}, "notes": ["Charges from +2 to −2 were calculated, in a supercell of 72 atoms whose images lie 9.9 Å apart. There, at one mean-value k-point, away from Γ, VASP relaxed 15 defect structures with PBEsol, and then, with r²SCAN, the best at each charge that the defect held. A relaxation stops, often at its first step in the second functional, once it is predicted to gain under 4 meV more in the first or 8 meV in the second, and that gain is counted. One that runs out of steps may have up to 50 meV left. The size correction (after Kumagai and Oba) uses a static permittivity of 16.3 to 19.0 by axis.", "An electron that might trap itself beside it wasn't sought. Only the nearest neighbours are listed, so longer bonds may be left out. HSE06 often makes so wide a gap too narrow, by a few tenths of an eV or, in the widest, by over 2 eV, so levels may lie further from one edge or both than is given, and one just inside the true gap may be missed. The edges' error also passes into the formation energies of charged states, and of those with a shallow or localised carrier.", "The remaining notes are on the crystal's structure and ground state.", "The gap in r²SCAN is typically 20 to 30% too narrow, by our tests."], "caution": "Some of these results are doubtful; see the notes after them.", "structure": {"cell": {"a": 6.602, "b": 9.329, "c": 3.302}, "sites": [["Ca", "2a", 0, 0, 0], ["Ca", "4f", 0.25, 0.25, 0.5], ["Mg", "2b", 0.5, 0, 0], ["O", "4h", 0.2641, 0, 0.5], ["O", "4i", 0, 0.2577, 0]], "relaxed_in": "r²SCAN", "starting_structure": "a calculated one from the Alexandria database"}, "values": {"host_band_gap_eV": 5.61, "stable_charges": [0], "transition_levels": [], "formation_energy_with_fermi_level_at_valence_band_top_eV": {"0": -0.48}, "formation_energy_with_fermi_level_in_mid_gap_eV": -0.48, "growth_for_these_energies": {"favours_the_defect": "most", "chemical_potentials_from_elements_at_0_K_eV": {"Ca": -0.49, "Mg": 0.0}, "in_equilibrium_with": ["the phases into which the crystal would decompose, in its place", "solid CaO from the Materials Project", "solid MgO from the Materials Project"]}}, "ground_state": {"method": "r²SCAN", "program": "our DFT code", "energy_above_hull_meV_per_atom": 85, "magnetic_order": "none"}, "notes_on_the_results": {"notes": ["Its formation energy is below zero at every Fermi level, so either the crystal takes up this defect in bulk, or a competing phase that would limit it isn't listed.", "Aligned by the mean electrostatic potential, HSE06's valence-band top lies 0.76 eV below r²SCAN's, and its conduction-band bottom 0.38 eV above r²SCAN's, whose gap is 4.47 eV with the supercell's settings. Unless it is said below, a deep level stays put while those edges move, so its depth changes by that edge's shift.", "At a charge of 0, it has 6 O at 2.38 Å, where Mg had 6 O at 2.27 Å. At a charge of +1 the defect has the localised hole. It is shared by two O, which close from 3.19 to 3.02 Å and hold 35% and 26% of its orbital.", "These energies put the crystal 85 meV per atom above its competing phases of other formulas, so it is taken as level with them, which narrows the chemical potentials' range or fixes them.", "The following capture's numbers are only for information, and aren't settled, since the energy of one of its two charges isn't. At a charge of +1 the defect can capture an electron from the conduction-band bottom, which frees 5.42 eV. The atoms then move, by 1.1 amu^½ Å in mass-weighted distance, and give 0.70 eV to phonons, so the emission peaks at 4.72 eV. Of that relaxation, 0.39 eV is the correction for the cell's size, mostly for the ions' polarisation beyond it. The motion and its forces are only those within the cell. By the forces that set off that motion, the phonons' mean energy is 54 meV, and so the Huang–Rhys factor is 13. That makes the band 0.46 eV wide at half its height in the cold, and 0.52 eV at 300 K. The two states' parabolas cross 7.9 eV up, which is the classical barrier to capture without light. Any error in HSE06's gap passes into these energies.", "A hole traps itself beside it by 0.19 eV, and in the perfect crystal by 0.32 eV, so the defect hardly binds it, and the energy and levels at a charge of +1 aren't counted.", "These numbers aren't settled, and are only for information. With the Fermi level at the valence-band top, the formation energy came out at 0.40 eV at a charge of +2 and −0.67 eV at +1. A localised carrier's energy is from an orbital of the distorted cell without it, and moves with its band edge from r²SCAN to HSE06. Counted from the valence-band top, the runs put the level (+1/0) at 0.19 eV.", "O₂ is taken as no richer than at 1000 K and 1 bar, and all else is at 0 K. No growth is in equilibrium with so unstable a crystal. Its own atoms' chemical potentials are on average 0.08 eV higher than those that are used, and one element's may be many times that, which would shift the formation energies, but not the levels."], "on_the_method": {"known_error": "This sort of defect wasn't checked systematically, but donors' levels deeper than 0.1 eV were 0.4 eV from measured ones on average, and anion vacancies' 0.6 eV; formation energies were 0.5 eV off for Schottky and Frenkel pairs, nearly all in halides, and a like calculation of neutral oxygen vacancies was 0.8 eV off."}}, "run_times": {"this_property": ["Our DFT code, r²SCAN single point (8 atoms, 96 k-points): 4 s on 4 vCPUs (AMD EPYC).", "Our DFT code, HSE06 single point with band energies (8 atoms, 54 k-points, bands at 1 k-point): 13 s on 16 vCPUs (AMD EPYC).", "Our DFT code, r²SCAN single point with band energies (8 atoms, 225 k-points, bands at 4 k-points): 6 s on 4 vCPUs (AMD EPYC).", "Our DFT code, r²SCAN DFPT Γ-point phonons, permittivity and Born charges with their ground state (8 atoms, 96 k-points, further k-points of its own for the field's response): 14 s on 16 vCPUs (AMD EPYC).", "pydefect, finite-size charge corrections, 15 runs: 2 to 7 s each on 4 vCPUs (AMD EPYC), summing to 44 s.", "Its runs, timed or not, include those on the perfect crystal, and any on an element, but not those behind its hull of competing phases."]}}